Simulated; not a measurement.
{"series": "A molecule breaks one of a surface atom's bonds (the proton's relay: none; the surface: Ge(111), with one H on each top Ge atom; the site: 1; the bond: to *Ge (a back bond); the atom's end groups: (OH)₃; the atom's bonds to the solid: 1; the earlier steps: 2 × H₂O)", "what_changes": "the etchant", "about": "These values are gathered from the members' own records, and the series may have further members that aren't given here. A pair of members is compared in the methods that have both. The methods disagree on it if two put it in opposite orders, each by more than any stated margin, and it's otherwise too close to tell if one is within that margin. Signs are counted likewise. A percentage is null where the mean size is within the margin. Agreement between methods doesn't show that they're right.", "quantities": [{"quantity": "the barrier from the lowest earlier minimum on the surface to the saddle, in eV", "methods_and_checks": ["Plane-wave PAW DFT on slabs in VASP 6.6.1, with no zero-point terms. A learned potential proposed the structures, r²SCAN+rVV10 converged them, and any other method is a single point on those. Where 17 saddles from the same search were set against experiments, mostly for small molecules on silicon and metals, r²SCAN+rVV10's energy from the gas was off by 0.38 eV on average (70% of their mean size), and too low in 16. Against seven measured activation energies of eliminations from silanes, halodisilanes and germanes in the gas, r²SCAN+rVV10 with zero-point terms was off by 0.18 eV on average (8%), and missed our mark on the changes between like reactions (0.28 eV off, or about 100% of their mean size). On those molecules ωB97M-V (7%) and CCSD(T) (5%) met our marks. The highest step of one atom's removal didn't predict the measured activation energies of eight whole etches of Si and SiO₂, and missed our mark. Three of those, all by halogens or their atoms, had a stage for which no path to a stable product was found, and the other five were off by 0.8 eV on average (about 80%). These checks, and any counts of repeated searches, are from calculations in our DFT code, another code. The quickest 26 of 28 steps that were searched afresh in both codes had the same sort of outcome, though in one a search found only a part of the path. Their r²SCAN+rVV10 barriers and other energies differed by a mean 0.018 eV (under 2%), and by at most 0.05 eV but for two reaction energies (0.13 and 0.28 eV), whose searches probably found different products. The other 2 weren't compared. RPBE has no dispersion term, so can put a state that dispersion binds, as it does a large adsorbed molecule, far too high. The methods' agreement is therefore also counted without it. A value “on a cluster” is a hybrid's on the slab, corrected to the named method on a cluster that is cut from it, and so isn't independent of that hybrid's."], "members": [{"member": "HF", "note": "Earlier steps left its group in a pit, and the value includes the relief of any strain there.", "r²SCAN+rVV10": 1.87, "HSE06-D3(BJ)": 2.11, "rev-vdW-DF2": 1.83, "RPBE": 2.01, "ωB97M-V on a cluster": 2.18}, {"member": "H₂O", "note": "Earlier steps left its group in a pit, and the value includes the relief of any strain there.", "r²SCAN+rVV10": 1.61, "HSE06-D3(BJ)": 1.63, "rev-vdW-DF2": 1.53, "RPBE": 1.51, "ωB97M-V on a cluster": 1.72}], "agreement": {"margin": 0.03, "all methods but RPBE and ωB97M-V on a cluster": {"on_each_member's_sign": {"agree": 2, "disagree": 0}, "on_each_pair's_order": {"agree": 1, "disagree": 0}}, "all methods": {"on_each_member's_sign": {"agree": 2, "disagree": 0}, "on_each_pair's_order": {"agree": 1, "disagree": 0}}, "HSE06-D3(BJ) against r²SCAN+rVV10": {"on_each_member's_sign": {"agree": 2, "disagree": 0}, "on_each_pair's_order": {"agree": 1, "disagree": 0}, "mean_difference": 0.13, "mean_absolute_difference_as_percent_of_the_mean_size": 7.5, "mean_absolute_difference_in_changes_between_members_as_percent_of_their_mean_size": 84.6}, "rev-vdW-DF2 against r²SCAN+rVV10": {"on_each_member's_sign": {"agree": 2, "disagree": 0}, "on_each_pair's_order": {"agree": 1, "disagree": 0}, "mean_difference": -0.06, "mean_absolute_difference_as_percent_of_the_mean_size": 3.4, "mean_absolute_difference_in_changes_between_members_as_percent_of_their_mean_size": 15.4}, "RPBE against r²SCAN+rVV10": {"on_each_member's_sign": {"agree": 2, "disagree": 0}, "on_each_pair's_order": {"agree": 1, "disagree": 0}, "mean_difference": 0.02, "mean_absolute_difference_as_percent_of_the_mean_size": 6.9, "mean_absolute_difference_in_changes_between_members_as_percent_of_their_mean_size": 92.3}, "ωB97M-V on a cluster against r²SCAN+rVV10": {"on_each_member's_sign": {"agree": 2, "disagree": 0}, "on_each_pair's_order": {"agree": 1, "disagree": 0}, "mean_difference": 0.21, "mean_absolute_difference_as_percent_of_the_mean_size": 12.1, "mean_absolute_difference_in_changes_between_members_as_percent_of_their_mean_size": 76.9}}}, {"quantity": "the largest rise on the whole way from the reactants to the products, any desorption included, in eV", "methods_and_checks": ["Plane-wave PAW DFT on slabs in VASP 6.6.1, with no zero-point terms. A learned potential proposed the structures, r²SCAN+rVV10 converged them, and any other method is a single point on those. Where 17 saddles from the same search were set against experiments, mostly for small molecules on silicon and metals, r²SCAN+rVV10's energy from the gas was off by 0.38 eV on average (70% of their mean size), and too low in 16. Against seven measured activation energies of eliminations from silanes, halodisilanes and germanes in the gas, r²SCAN+rVV10 with zero-point terms was off by 0.18 eV on average (8%), and missed our mark on the changes between like reactions (0.28 eV off, or about 100% of their mean size). On those molecules ωB97M-V (7%) and CCSD(T) (5%) met our marks. The highest step of one atom's removal didn't predict the measured activation energies of eight whole etches of Si and SiO₂, and missed our mark. Three of those, all by halogens or their atoms, had a stage for which no path to a stable product was found, and the other five were off by 0.8 eV on average (about 80%). These checks, and any counts of repeated searches, are from calculations in our DFT code, another code. The quickest 26 of 28 steps that were searched afresh in both codes had the same sort of outcome, though in one a search found only a part of the path. Their r²SCAN+rVV10 barriers and other energies differed by a mean 0.018 eV (under 2%), and by at most 0.05 eV but for two reaction energies (0.13 and 0.28 eV), whose searches probably found different products. The other 2 weren't compared. RPBE has no dispersion term, so can put a state that dispersion binds, as it does a large adsorbed molecule, far too high. The methods' agreement is therefore also counted without it. A value “on a cluster” is a hybrid's on the slab, corrected to the named method on a cluster that is cut from it, and so isn't independent of that hybrid's."], "members": [{"member": "HF", "note": "Earlier steps left its group in a pit, and the value includes the relief of any strain there.", "r²SCAN+rVV10": 1.87, "HSE06-D3(BJ)": 2.11, "rev-vdW-DF2": 1.83, "RPBE": 2.01, "ωB97M-V on a cluster": 2.18}, {"member": "H₂O", "note": "Earlier steps left its group in a pit, and the value includes the relief of any strain there.", "r²SCAN+rVV10": 1.61, "HSE06-D3(BJ)": 1.63, "rev-vdW-DF2": 1.53, "RPBE": 1.51, "ωB97M-V on a cluster": 1.72}], "agreement": {"margin": 0.03, "all methods but RPBE and ωB97M-V on a cluster": {"on_each_member's_sign": {"agree": 2, "disagree": 0}, "on_each_pair's_order": {"agree": 1, "disagree": 0}}, "all methods": {"on_each_member's_sign": {"agree": 2, "disagree": 0}, "on_each_pair's_order": {"agree": 1, "disagree": 0}}, "HSE06-D3(BJ) against r²SCAN+rVV10": {"on_each_member's_sign": {"agree": 2, "disagree": 0}, "on_each_pair's_order": {"agree": 1, "disagree": 0}, "mean_difference": 0.13, "mean_absolute_difference_as_percent_of_the_mean_size": 7.5, "mean_absolute_difference_in_changes_between_members_as_percent_of_their_mean_size": 84.6}, "rev-vdW-DF2 against r²SCAN+rVV10": {"on_each_member's_sign": {"agree": 2, "disagree": 0}, "on_each_pair's_order": {"agree": 1, "disagree": 0}, "mean_difference": -0.06, "mean_absolute_difference_as_percent_of_the_mean_size": 3.4, "mean_absolute_difference_in_changes_between_members_as_percent_of_their_mean_size": 15.4}, "RPBE against r²SCAN+rVV10": {"on_each_member's_sign": {"agree": 2, "disagree": 0}, "on_each_pair's_order": {"agree": 1, "disagree": 0}, "mean_difference": 0.02, "mean_absolute_difference_as_percent_of_the_mean_size": 6.9, "mean_absolute_difference_in_changes_between_members_as_percent_of_their_mean_size": 92.3}, "ωB97M-V on a cluster against r²SCAN+rVV10": {"on_each_member's_sign": {"agree": 2, "disagree": 0}, "on_each_pair's_order": {"agree": 1, "disagree": 0}, "mean_difference": 0.21, "mean_absolute_difference_as_percent_of_the_mean_size": 12.1, "mean_absolute_difference_in_changes_between_members_as_percent_of_their_mean_size": 76.9}}}, {"quantity": "the saddle's energy from the gas, in eV", "methods_and_checks": ["Plane-wave PAW DFT on slabs in VASP 6.6.1, with no zero-point terms. A learned potential proposed the structures, r²SCAN+rVV10 converged them, and any other method is a single point on those. Where 17 saddles from the same search were set against experiments, mostly for small molecules on silicon and metals, r²SCAN+rVV10's energy from the gas was off by 0.38 eV on average (70% of their mean size), and too low in 16. Against seven measured activation energies of eliminations from silanes, halodisilanes and germanes in the gas, r²SCAN+rVV10 with zero-point terms was off by 0.18 eV on average (8%), and missed our mark on the changes between like reactions (0.28 eV off, or about 100% of their mean size). On those molecules ωB97M-V (7%) and CCSD(T) (5%) met our marks. The highest step of one atom's removal didn't predict the measured activation energies of eight whole etches of Si and SiO₂, and missed our mark. Three of those, all by halogens or their atoms, had a stage for which no path to a stable product was found, and the other five were off by 0.8 eV on average (about 80%). These checks, and any counts of repeated searches, are from calculations in our DFT code, another code. The quickest 26 of 28 steps that were searched afresh in both codes had the same sort of outcome, though in one a search found only a part of the path. Their r²SCAN+rVV10 barriers and other energies differed by a mean 0.018 eV (under 2%), and by at most 0.05 eV but for two reaction energies (0.13 and 0.28 eV), whose searches probably found different products. The other 2 weren't compared. RPBE has no dispersion term, so can put a state that dispersion binds, as it does a large adsorbed molecule, far too high. The methods' agreement is therefore also counted without it. A value “on a cluster” is a hybrid's on the slab, corrected to the named method on a cluster that is cut from it, and so isn't independent of that hybrid's."], "members": [{"member": "HF", "note": "Earlier steps left its group in a pit, and the value includes the relief of any strain there.", "r²SCAN+rVV10": 1.3, "HSE06-D3(BJ)": 1.6, "rev-vdW-DF2": 1.31, "RPBE": 1.71, "ωB97M-V on a cluster": 1.68}, {"member": "H₂O", "note": "Earlier steps left its group in a pit, and the value includes the relief of any strain there.", "r²SCAN+rVV10": 1.11, "HSE06-D3(BJ)": 1.16, "rev-vdW-DF2": 1.07, "RPBE": 1.32, "ωB97M-V on a cluster": 1.27}], "agreement": {"margin": 0.03, "all methods but RPBE and ωB97M-V on a cluster": {"on_each_member's_sign": {"agree": 2, "disagree": 0}, "on_each_pair's_order": {"agree": 1, "disagree": 0}}, "all methods": {"on_each_member's_sign": {"agree": 2, "disagree": 0}, "on_each_pair's_order": {"agree": 1, "disagree": 0}}, "HSE06-D3(BJ) against r²SCAN+rVV10": {"on_each_member's_sign": {"agree": 2, "disagree": 0}, "on_each_pair's_order": {"agree": 1, "disagree": 0}, "mean_difference": 0.175, "mean_absolute_difference_as_percent_of_the_mean_size": 14.5, "mean_absolute_difference_in_changes_between_members_as_percent_of_their_mean_size": 131.6}, "rev-vdW-DF2 against r²SCAN+rVV10": {"on_each_member's_sign": {"agree": 2, "disagree": 0}, "on_each_pair's_order": {"agree": 1, "disagree": 0}, "mean_difference": -0.015, "mean_absolute_difference_as_percent_of_the_mean_size": 2.1, "mean_absolute_difference_in_changes_between_members_as_percent_of_their_mean_size": 26.3}, "RPBE against r²SCAN+rVV10": {"on_each_member's_sign": {"agree": 2, "disagree": 0}, "on_each_pair's_order": {"agree": 1, "disagree": 0}, "mean_difference": 0.31, "mean_absolute_difference_as_percent_of_the_mean_size": 25.7, "mean_absolute_difference_in_changes_between_members_as_percent_of_their_mean_size": 105.3}, "ωB97M-V on a cluster against r²SCAN+rVV10": {"on_each_member's_sign": {"agree": 2, "disagree": 0}, "on_each_pair's_order": {"agree": 1, "disagree": 0}, "mean_difference": 0.27, "mean_absolute_difference_as_percent_of_the_mean_size": 22.4, "mean_absolute_difference_in_changes_between_members_as_percent_of_their_mean_size": 115.8}}}, {"quantity": "the adsorption energy, in eV", "methods_and_checks": ["Plane-wave PAW DFT on slabs in VASP 6.6.1, with no zero-point terms. A learned potential proposed the structures, r²SCAN+rVV10 converged them, and any other method is a single point on those. Where 17 saddles from the same search were set against experiments, mostly for small molecules on silicon and metals, r²SCAN+rVV10's energy from the gas was off by 0.38 eV on average (70% of their mean size), and too low in 16. Against seven measured activation energies of eliminations from silanes, halodisilanes and germanes in the gas, r²SCAN+rVV10 with zero-point terms was off by 0.18 eV on average (8%), and missed our mark on the changes between like reactions (0.28 eV off, or about 100% of their mean size). On those molecules ωB97M-V (7%) and CCSD(T) (5%) met our marks. The highest step of one atom's removal didn't predict the measured activation energies of eight whole etches of Si and SiO₂, and missed our mark. Three of those, all by halogens or their atoms, had a stage for which no path to a stable product was found, and the other five were off by 0.8 eV on average (about 80%). These checks, and any counts of repeated searches, are from calculations in our DFT code, another code. The quickest 26 of 28 steps that were searched afresh in both codes had the same sort of outcome, though in one a search found only a part of the path. Their r²SCAN+rVV10 barriers and other energies differed by a mean 0.018 eV (under 2%), and by at most 0.05 eV but for two reaction energies (0.13 and 0.28 eV), whose searches probably found different products. The other 2 weren't compared. RPBE has no dispersion term, so can put a state that dispersion binds, as it does a large adsorbed molecule, far too high. The methods' agreement is therefore also counted without it. A value “on a cluster” is a hybrid's on the slab, corrected to the named method on a cluster that is cut from it, and so isn't independent of that hybrid's."], "members": [{"member": "HF", "note": "Earlier steps left its group in a pit, and the value includes the relief of any strain there.", "r²SCAN+rVV10": -0.57, "HSE06-D3(BJ)": -0.51, "rev-vdW-DF2": -0.52, "RPBE": -0.3, "ωB97M-V on a cluster": -0.5}, {"member": "H₂O", "note": "Earlier steps left its group in a pit, and the value includes the relief of any strain there.", "r²SCAN+rVV10": -0.51, "HSE06-D3(BJ)": -0.47, "rev-vdW-DF2": -0.46, "RPBE": -0.19, "ωB97M-V on a cluster": -0.45}], "agreement": {"margin": 0.03, "all methods but RPBE and ωB97M-V on a cluster": {"on_each_member's_sign": {"agree": 2, "disagree": 0}, "on_each_pair's_order": {"agree": 1, "disagree": 0}}, "all methods": {"on_each_member's_sign": {"agree": 2, "disagree": 0}, "on_each_pair's_order": {"agree": 1, "disagree": 0}}, "HSE06-D3(BJ) against r²SCAN+rVV10": {"on_each_member's_sign": {"agree": 2, "disagree": 0}, "on_each_pair's_order": {"agree": 1, "disagree": 0}, "mean_difference": 0.05, "mean_absolute_difference_as_percent_of_the_mean_size": 9.3, "mean_absolute_difference_in_changes_between_members_as_percent_of_their_mean_size": 33.3}, "rev-vdW-DF2 against r²SCAN+rVV10": {"on_each_member's_sign": {"agree": 2, "disagree": 0}, "on_each_pair's_order": {"agree": 1, "disagree": 0}, "mean_difference": 0.05, "mean_absolute_difference_as_percent_of_the_mean_size": 9.3, "mean_absolute_difference_in_changes_between_members_as_percent_of_their_mean_size": 0.0}, "RPBE against r²SCAN+rVV10": {"on_each_member's_sign": {"agree": 2, "disagree": 0}, "on_each_pair's_order": {"agree": 1, "disagree": 0}, "mean_difference": 0.295, "mean_absolute_difference_as_percent_of_the_mean_size": 54.6, "mean_absolute_difference_in_changes_between_members_as_percent_of_their_mean_size": 83.3}, "ωB97M-V on a cluster against r²SCAN+rVV10": {"on_each_member's_sign": {"agree": 2, "disagree": 0}, "on_each_pair's_order": {"agree": 1, "disagree": 0}, "mean_difference": 0.065, "mean_absolute_difference_as_percent_of_the_mean_size": 12.0, "mean_absolute_difference_in_changes_between_members_as_percent_of_their_mean_size": 16.7}}}, {"quantity": "the reaction energy, in eV", "methods_and_checks": ["Plane-wave PAW DFT on slabs in VASP 6.6.1, with no zero-point terms. A learned potential proposed the structures, r²SCAN+rVV10 converged them, and any other method is a single point on those. Where 17 saddles from the same search were set against experiments, mostly for small molecules on silicon and metals, r²SCAN+rVV10's energy from the gas was off by 0.38 eV on average (70% of their mean size), and too low in 16. Against seven measured activation energies of eliminations from silanes, halodisilanes and germanes in the gas, r²SCAN+rVV10 with zero-point terms was off by 0.18 eV on average (8%), and missed our mark on the changes between like reactions (0.28 eV off, or about 100% of their mean size). On those molecules ωB97M-V (7%) and CCSD(T) (5%) met our marks. The highest step of one atom's removal didn't predict the measured activation energies of eight whole etches of Si and SiO₂, and missed our mark. Three of those, all by halogens or their atoms, had a stage for which no path to a stable product was found, and the other five were off by 0.8 eV on average (about 80%). These checks, and any counts of repeated searches, are from calculations in our DFT code, another code. The quickest 26 of 28 steps that were searched afresh in both codes had the same sort of outcome, though in one a search found only a part of the path. Their r²SCAN+rVV10 barriers and other energies differed by a mean 0.018 eV (under 2%), and by at most 0.05 eV but for two reaction energies (0.13 and 0.28 eV), whose searches probably found different products. The other 2 weren't compared. RPBE has no dispersion term, so can put a state that dispersion binds, as it does a large adsorbed molecule, far too high. The methods' agreement is therefore also counted without it. A value “on a cluster” is a hybrid's on the slab, corrected to the named method on a cluster that is cut from it, and so isn't independent of that hybrid's."], "members": [{"member": "HF", "note": "Earlier steps left its group in a pit, and the value includes the relief of any strain there.", "r²SCAN+rVV10": -0.26, "HSE06-D3(BJ)": -0.17, "rev-vdW-DF2": -0.12, "RPBE": -0.87, "ωB97M-V on a cluster": -0.33}, {"member": "H₂O", "note": "Earlier steps left its group in a pit, and the value includes the relief of any strain there.", "r²SCAN+rVV10": 0.01, "HSE06-D3(BJ)": 0.09, "rev-vdW-DF2": 0.13, "RPBE": -0.58, "ωB97M-V on a cluster": -0.06}], "agreement": {"margin": 0.03, "all methods but RPBE and ωB97M-V on a cluster": {"on_each_member's_sign": {"agree": 1, "disagree": 0, "too_close_to_tell": 1}, "on_each_pair's_order": {"agree": 1, "disagree": 0}}, "all methods": {"on_each_member's_sign": {"agree": 1, "disagree": 1}, "on_each_pair's_order": {"agree": 1, "disagree": 0}}, "HSE06-D3(BJ) against r²SCAN+rVV10": {"on_each_member's_sign": {"agree": 1, "disagree": 0, "too_close_to_tell": 1}, "on_each_pair's_order": {"agree": 1, "disagree": 0}, "mean_difference": 0.085, "mean_absolute_difference_as_percent_of_the_mean_size": 63.0, "mean_absolute_difference_in_changes_between_members_as_percent_of_their_mean_size": 3.7}, "rev-vdW-DF2 against r²SCAN+rVV10": {"on_each_member's_sign": {"agree": 1, "disagree": 0, "too_close_to_tell": 1}, "on_each_pair's_order": {"agree": 1, "disagree": 0}, "mean_difference": 0.13, "mean_absolute_difference_as_percent_of_the_mean_size": 96.3, "mean_absolute_difference_in_changes_between_members_as_percent_of_their_mean_size": 7.4}, "RPBE against r²SCAN+rVV10": {"on_each_member's_sign": {"agree": 1, "disagree": 0, "too_close_to_tell": 1}, "on_each_pair's_order": {"agree": 1, "disagree": 0}, "mean_difference": -0.6, "mean_absolute_difference_as_percent_of_the_mean_size": 444.4, "mean_absolute_difference_in_changes_between_members_as_percent_of_their_mean_size": 7.4}, "ωB97M-V on a cluster against r²SCAN+rVV10": {"on_each_member's_sign": {"agree": 1, "disagree": 0, "too_close_to_tell": 1}, "on_each_pair's_order": {"agree": 1, "disagree": 0}, "mean_difference": -0.07, "mean_absolute_difference_as_percent_of_the_mean_size": 51.9, "mean_absolute_difference_in_changes_between_members_as_percent_of_their_mean_size": 0.0}}}]}